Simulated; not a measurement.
{"material": "amorphous Sr₀.₇Al₀.₃O₁.₁₅ on 4H-SiC", "family": "amorphous insulators on GaN and silicon carbide", "design": {"channel": "4H-SiC", "host": "Sr", "guest": "Al", "share": 0.3, "nitrogen": 0}, "what": "one periodic stack of amorphous Sr₀.₇Al₀.₃O₁.₁₅ and 4H-SiC(0001), with two interfaces", "formula": "Al14Sr33C120H24O66Si120", "method": "Quenched from the melt with the learned potential PET-MAD, and partly relaxed in r²SCAN with the channel's inner planes held. The barriers use this stack's line-up, HSE06 edges for the channel, and dielectric-dependent PBE0 edges for the vibrating glass. The channel is two mirrored halves, whose backs are capped with hydrogen and face each other across a gap.", "check_against_measurements": {"summary": "Barriers for holes were compared with 18 photoemission values from three groups, mostly of simple oxides on GaN. A change of insulator within one group's values was 0.63 eV off, against 1.03 eV for predicting no change, but among the metal oxides alone it was hardly better than predicting no change. Barriers for electrons failed the same check (1.6 eV off, no better than no change), and oxynitrides, the interface's own dipole and the other properties are unchecked.", "properties": {"barrier for holes": {"bar": "missed, with an error in a change of 0.63 eV, where 0.5 was allowed and predicting no change gives 1.03", "least_change_taken_as_resolved": "0.65 eV"}}, "failed": {"barrier for electrons": "an error in a change of 1.63 eV, against a bar of 0.50 and 1.60 for predicting no change"}}, "known_limit": "Against 12 measured cases on GaN and SiC, ten of this method's conduction edges were within about 0.8 eV, as often high as low. MgO's was about 3 eV too low, and that of an oxide of Al and Ti 1.5 eV too high. So a change in the barrier for electrons between insulators was no better than predicting none.", "caveats": ["By our own rule, a cell is partly crystallised if its cations' strongest Bragg peak is over half a perfect crystal's. Glassy ones have 0.15 to 0.4 of it, and some lie between.", "The hybrid's gaps of these glasses can miss those of real films by about 2 eV either way. Silica's is 9.9 eV against a measured 8.9 (Afanas'ev and Stesmans, 2000), and MgO's barriers on GaN are 2.3 eV for holes and 0.1 for electrons, against a measured 1.2 and 2.8 (Supardan and colleagues, 2019)."], "quench_ps": 13.8, "partly_crystallised": false, "strongest_bragg_peak_of_the_cations": 0.176, "barriers_ev": {"electrons": 0.23, "holes": 1.915}, "r2scan_gap_at_one_k_point_ev": 1.699, "largest_force_left_ev_angstrom": 0.224, "structure_from_learned_potential": {"lattice_angstrom": [[9.228, 5.328, 0.0], [-9.228, 5.328, 0.0], [0.0, 0.0, 49.089]], "sites_fractional": [["Si", 0.0014, 0.5034, 0.5575], ["Si", 0.1693, 0.836, 0.558], ["Si", 0.0046, 0.0015, 0.5595], ["Si", 0.1649, 0.3335, 0.5572], ["Si", 0.3308, 0.6658, 0.5593], ["Si", 0.3346, 0.1707, 0.5574], ["Si", 0.4957, 0.5015, 0.5577], ["Si", 0.6657, 0.8339, 0.5599], ["Si", 0.4994, 0.0016, 0.5591], ["Si", 0.6631, 0.3364, 0.5581], ["Si", 0.8303, 0.6664, 0.559], ["Si", 0.8329, 0.1728, 0.5581], ["C", 0.168, 0.6695, 0.5454], ["C", 0.3343, 0.0025, 0.5452], ["C", 0.1666, 0.1678, 0.5454], ["C", 0.3311, 0.5017, 0.5452], ["C", 0.4985, 0.8337, 0.5468], ["C", 0.4989, 0.3365, 0.5448], ["C", 0.6659, 0.6683, 0.5458], ["C", 0.8349, 0.0023, 0.547], ["C", 0.6637, 0.1686, 0.5459], ["C", 0.8329, 0.5015, 0.5458], ["C", 0.9991, 0.8323, 0.5465], ["C", 0.9999, 0.3362, 0.5447], ["Si", 0.1672, 0.6673, 0.5069], ["Si", 0.3337, 0.0003, 0.5069], ["Si", 0.1663, 0.1667, 0.5069], ["Si", 0.333, 0.5006, 0.5068], ["Si", 0.4996, 0.8332, 0.5076], ["Si", 0.4998, 0.3337, 0.5067], ["Si", 0.6668, 0.6672, 0.5072], ["Si", 0.8337, 0.0002, 0.5078], ["Si", 0.6657, 0.1668, 0.5072], ["Si", 0.8332, 0.5003, 0.507], ["Si", 0.9994, 0.8329, 0.5074], ["Si", 0.9999, 0.3337, 0.5067], ["C", 0.1667, 0.5, 0.4943], ["C", 0.3333, 0.8333, 0.4943], ["C", 0.1667, 1.0, 0.4943], ["C", 0.3333, 0.3333, 0.4943], ["C", 0.5, 0.6667, 0.4943], ["C", 0.5, 0.1667, 0.4943], ["C", 0.6667, 0.5, 0.4943], ["C", 0.8333, 0.8333, 0.4943], ["C", 0.6667, 1.0, 0.4943], ["C", 0.8333, 0.3333, 0.4943], ["C", 0.0, 0.6667, 0.4943], ["C", 0.0, 0.1667, 0.4943], ["Si", 0.1667, 0.5, 0.4557], ["Si", 0.3333, 0.8333, 0.4557], ["Si", 0.1667, 1.0, 0.4557], ["Si", 0.3333, 0.3333, 0.4557], ["Si", 0.5, 0.6667, 0.4557], ["Si", 0.5, 0.1667, 0.4557], ["Si", 0.6667, 0.5, 0.4557], ["Si", 0.8333, 0.8333, 0.4557], ["Si", 0.6667, 1.0, 0.4557], ["Si", 0.8333, 0.3333, 0.4557], ["Si", 0.0, 0.6667, 0.4557], ["Si", 0.0, 0.1667, 0.4557], ["C", 0.1667, 0.6667, 0.4428], ["C", 0.3333, 0.0, 0.4428], ["C", 0.1667, 0.1667, 0.4428], ["C", 0.3333, 0.5, 0.4428], ["C", 0.5, 0.8333, 0.4428], ["C", 0.5, 0.3333, 0.4428], ["C", 0.6667, 0.6667, 0.4428], ["C", 0.8333, 0.0, 0.4428], ["C", 0.6667, 0.1667, 0.4428], ["C", 0.8333, 0.5, 0.4428], ["C", 0.0, 0.8333, 0.4428], ["C", 0.0, 0.3333, 0.4428], ["Si", 0.1667, 0.6667, 0.4044], ["Si", 0.3333, 0.0, 0.4044], ["Si", 0.1667, 0.1667, 0.4044], ["Si", 0.3333, 0.5, 0.4044], ["Si", 0.5, 0.8333, 0.4044], ["Si", 0.5, 0.3333, 0.4044], ["Si", 0.6667, 0.6667, 0.4044], ["Si", 0.8333, 0.0, 0.4044], ["Si", 0.6667, 0.1667, 0.4044], ["Si", 0.8333, 0.5, 0.4044], ["Si", 0.0, 0.8333, 0.4044], ["Si", 0.0, 0.3333, 0.4044], ["C", 1.0, 0.5, 0.3917], ["C", 0.1667, 0.8333, 0.3917], ["C", 0.0, 0.0, 0.3917], ["C", 0.1667, 0.3333, 0.3917], ["C", 0.3333, 0.6667, 0.3917], ["C", 0.3333, 0.1667, 0.3917], ["C", 0.5, 0.5, 0.3917], ["C", 0.6667, 0.8333, 0.3917], ["C", 0.5, 1.0, 0.3917], ["C", 0.6667, 0.3333, 0.3917], ["C", 0.8333, 0.6667, 0.3917], ["C", 0.8333, 0.1667, 0.3917], ["Si", 1.0, 0.5, 0.3531], ["Si", 0.1667, 0.8333, 0.3531], ["Si", 0.0, 0.0, 0.3531], ["Si", 0.1667, 0.3333, 0.3531], ["Si", 0.3333, 0.6667, 0.3531], ["Si", 0.3333, 0.1667, 0.3531], ["Si", 0.5, 0.5, 0.3531], ["Si", 0.6667, 0.8333, 0.3531], ["Si", 0.5, 1.0, 0.3531], ["Si", 0.6667, 0.3333, 0.3531], ["Si", 0.8333, 0.6667, 0.3531], ["Si", 0.8333, 0.1667, 0.3531], ["C", 0.1667, 0.6667, 0.3402], ["C", 0.3333, 0.0, 0.3402], ["C", 0.1667, 0.1667, 0.3402], ["C", 0.3333, 0.5, 0.3402], ["C", 0.5, 0.8333, 0.3402], ["C", 0.5, 0.3333, 0.3402], ["C", 0.6667, 0.6667, 0.3402], ["C", 0.8333, 0.0, 0.3402], ["C", 0.6667, 0.1667, 0.3402], ["C", 0.8333, 0.5, 0.3402], ["C", 0.0, 0.8333, 0.3402], ["C", 0.0, 0.3333, 0.3402], ["H", 0.1667, 0.6667, 0.3184], ["H", 0.3333, 0.0, 0.3184], ["H", 0.1667, 0.1667, 0.3184], ["H", 0.3333, 0.5, 0.3184], ["H", 0.5, 0.8333, 0.3184], ["H", 0.5, 0.3333, 0.3184], ["H", 0.6667, 0.6667, 0.3184], ["H", 0.8333, 0.0, 0.3184], ["H", 0.6667, 0.1667, 0.3184], ["H", 0.8333, 0.5, 0.3184], ["H", 0.0, 0.8333, 0.3184], ["H", 0.0, 0.3333, 0.3184], ["Si", 0.9992, 0.5007, 0.0003], ["Si", 0.1715, 0.8384, 0.0012], ["Si", 0.0076, 0.0011, 0.9985], ["Si", 0.1615, 0.3364, 0.9984], ["Si", 0.3366, 0.6691, 0.0103], ["Si", 0.3373, 0.1736, 0.9963], ["Si", 0.4996, 0.5043, 0.9976], ["Si", 0.6715, 0.837, 0.9985], ["Si", 0.4997, 0.0061, 0.9999], ["Si", 0.6717, 0.3386, 0.9974], ["Si", 0.8386, 0.6701, 0.0007], ["Si", 0.8285, 0.1611, 0.9984], ["C", 0.1675, 0.6677, 0.0138], ["C", 0.3349, 0.0059, 0.0124], ["C", 0.1703, 0.1727, 0.0113], ["C", 0.3327, 0.4994, 0.0132], ["C", 0.5046, 0.8384, 0.0128], ["C", 0.503, 0.3386, 0.0108], ["C", 0.6684, 0.6694, 0.0114], ["C", 0.8367, 0.9999, 0.0121], ["C", 0.6672, 0.1691, 0.0123], ["C", 0.8359, 0.5028, 0.0131], ["C", 0.004, 0.8352, 0.0136], ["C", 0.995, 0.3322, 0.012], ["Si", 0.1655, 0.6665, 0.0526], ["Si", 0.3337, 0.0026, 0.051], ["Si", 0.1674, 0.1677, 0.0502], ["Si", 0.3331, 0.498, 0.052], ["Si", 0.5022, 0.8355, 0.0521], ["Si", 0.5006, 0.334, 0.05], ["Si", 0.6673, 0.667, 0.0506], ["Si", 0.8344, 1.0, 0.0506], ["Si", 0.6669, 0.1679, 0.0507], ["Si", 0.833, 0.4996, 0.0512], ["Si", 0.0006, 0.8342, 0.0515], ["Si", 0.998, 0.332, 0.0508], ["C", 0.1667, 0.5, 0.064], ["C", 0.3333, 0.8333, 0.064], ["C", 0.1667, 1.0, 0.064], ["C", 0.3333, 0.3333, 0.064], ["C", 0.5, 0.6667, 0.064], ["C", 0.5, 0.1667, 0.064], ["C", 0.6667, 0.5, 0.064], ["C", 0.8333, 0.8333, 0.064], ["C", 0.6667, 1.0, 0.064], ["C", 0.8333, 0.3333, 0.064], ["C", 0.0, 0.6667, 0.064], ["C", 0.0, 0.1667, 0.064], ["Si", 0.1667, 0.5, 0.1026], ["Si", 0.3333, 0.8333, 0.1026], ["Si", 0.1667, 1.0, 0.1026], ["Si", 0.3333, 0.3333, 0.1026], ["Si", 0.5, 0.6667, 0.1026], ["Si", 0.5, 0.1667, 0.1026], ["Si", 0.6667, 0.5, 0.1026], ["Si", 0.8333, 0.8333, 0.1026], ["Si", 0.6667, 1.0, 0.1026], ["Si", 0.8333, 0.3333, 0.1026], ["Si", 0.0, 0.6667, 0.1026], ["Si", 0.0, 0.1667, 0.1026], ["C", 0.1667, 0.6667, 0.1154], ["C", 0.3333, 0.0, 0.1154], ["C", 0.1667, 0.1667, 0.1154], ["C", 0.3333, 0.5, 0.1154], ["C", 0.5, 0.8333, 0.1154], ["C", 0.5, 0.3333, 0.1154], ["C", 0.6667, 0.6667, 0.1154], ["C", 0.8333, 0.0, 0.1154], ["C", 0.6667, 0.1667, 0.1154], ["C", 0.8333, 0.5, 0.1154], ["C", 0.0, 0.8333, 0.1154], ["C", 0.0, 0.3333, 0.1154], ["Si", 0.1667, 0.6667, 0.1539], ["Si", 0.3333, 0.0, 0.1539], ["Si", 0.1667, 0.1667, 0.1539], ["Si", 0.3333, 0.5, 0.1539], ["Si", 0.5, 0.8333, 0.1539], ["Si", 0.5, 0.3333, 0.1539], ["Si", 0.6667, 0.6667, 0.1539], ["Si", 0.8333, 0.0, 0.1539], ["Si", 0.6667, 0.1667, 0.1539], ["Si", 0.8333, 0.5, 0.1539], ["Si", 0.0, 0.8333, 0.1539], ["Si", 0.0, 0.3333, 0.1539], ["C", 1.0, 0.5, 0.1666], ["C", 0.1667, 0.8333, 0.1666], ["C", 0.0, 0.0, 0.1666], ["C", 0.1667, 0.3333, 0.1666], ["C", 0.3333, 0.6667, 0.1666], ["C", 0.3333, 0.1667, 0.1666], ["C", 0.5, 0.5, 0.1666], ["C", 0.6667, 0.8333, 0.1666], ["C", 0.5, 1.0, 0.1666], ["C", 0.6667, 0.3333, 0.1666], ["C", 0.8333, 0.6667, 0.1666], ["C", 0.8333, 0.1667, 0.1666], ["Si", 1.0, 0.5, 0.2052], ["Si", 0.1667, 0.8333, 0.2052], ["Si", 0.0, 0.0, 0.2052], ["Si", 0.1667, 0.3333, 0.2052], ["Si", 0.3333, 0.6667, 0.2052], ["Si", 0.3333, 0.1667, 0.2052], ["Si", 0.5, 0.5, 0.2052], ["Si", 0.6667, 0.8333, 0.2052], ["Si", 0.5, 1.0, 0.2052], ["Si", 0.6667, 0.3333, 0.2052], ["Si", 0.8333, 0.6667, 0.2052], ["Si", 0.8333, 0.1667, 0.2052], ["C", 0.1667, 0.6667, 0.218], ["C", 0.3333, 0.0, 0.218], ["C", 0.1667, 0.1667, 0.218], ["C", 0.3333, 0.5, 0.218], ["C", 0.5, 0.8333, 0.218], ["C", 0.5, 0.3333, 0.218], ["C", 0.6667, 0.6667, 0.218], ["C", 0.8333, 0.0, 0.218], ["C", 0.6667, 0.1667, 0.218], ["C", 0.8333, 0.5, 0.218], ["C", 0.0, 0.8333, 0.218], ["C", 0.0, 0.3333, 0.218], ["H", 0.1667, 0.6667, 0.2398], ["H", 0.3333, 0.0, 0.2398], ["H", 0.1667, 0.1667, 0.2398], ["H", 0.3333, 0.5, 0.2398], ["H", 0.5, 0.8333, 0.2398], ["H", 0.5, 0.3333, 0.2398], ["H", 0.6667, 0.6667, 0.2398], ["H", 0.8333, 0.0, 0.2398], ["H", 0.6667, 0.1667, 0.2398], ["H", 0.8333, 0.5, 0.2398], ["H", 0.0, 0.8333, 0.2398], ["H", 0.0, 0.3333, 0.2398], ["O", 0.7413, 0.3032, 0.6669], ["Sr", 0.8529, 0.2091, 0.8109], ["O", 0.8307, 0.1904, 0.5906], ["Sr", 0.382, 0.6735, 0.7485], ["O", 0.0346, 0.5019, 0.705], ["Al", 0.6444, 0.5041, 0.6059], ["O", 0.6112, 0.6607, 0.8378], ["O", 0.6348, 0.485, 0.6411], ["O", 0.497, 0.9959, 0.967], ["O", 0.0753, 0.3603, 0.7924], ["O", 0.3379, 0.1658, 0.5909], ["O", 0.1633, 0.3403, 0.5907], ["Sr", 0.2142, 0.2236, 0.6295], ["O", 0.3031, 0.58, 0.8485], ["O", 0.1868, 0.8514, 0.5916], ["O", 0.1114, 0.1391, 0.9041], ["Sr", 0.2805, 0.325, 0.7841], ["Sr", 0.8476, 0.0251, 0.6166], ["O", 0.6602, 0.2414, 0.843], ["O", 0.2821, 0.2892, 0.678], ["O", 0.1715, 0.8187, 0.9682], ["Sr", 0.8807, 0.2165, 0.6832], ["O", 0.1238, 0.6293, 0.7576], ["O", 0.7741, 0.7274, 0.6738], ["O", 0.3033, 0.4177, 0.7308], ["Sr", 0.4979, 0.0306, 0.734], ["O", 0.81, 0.1367, 0.9654], ["O", 0.0089, 0.7527, 0.7153], ["Al", 0.8238, 0.3502, 0.8612], ["O", 0.9105, 0.5217, 0.8432], ["O", 0.7258, 0.977, 0.6597], ["O", 0.3013, 0.0234, 0.6396], ["O", 0.6584, 0.3562, 0.5915], ["Sr", 0.142, 0.013, 0.6986], ["Sr", 0.0163, 0.3573, 0.7471], ["Al", 0.1572, 0.4875, 0.6063], ["O", 0.3439, 0.1749, 0.9633], ["O", 0.1562, 0.3631, 0.9662], ["O", 0.0169, 0.5096, 0.591], ["Sr", 0.2111, 0.9855, 0.9276], ["O", 0.8574, 0.6743, 0.9674], ["Al", 0.5956, 0.5832, 0.6667], ["Sr", 0.6832, 0.6306, 0.9325], ["O", 0.6627, 0.8449, 0.9649], ["O", 0.5094, 0.4439, 0.9014], ["O", 0.3129, 0.6465, 0.5932], ["Sr", 0.6284, 0.8414, 0.796], ["Sr", 0.4955, 0.6756, 0.8847], ["O", 0.8871, 0.9942, 0.82], ["Sr", 0.2968, 0.3356, 0.9321], ["Sr", 0.5957, 0.4288, 0.8566], ["Sr", 0.8336, 0.5305, 0.6877], ["O", 0.1, 0.4234, 0.6392], ["O", 0.0228, 0.9894, 0.9664], ["Sr", 0.2489, 0.5164, 0.6808], ["Sr", 0.1577, 0.5932, 0.8108], ["O", 0.1659, 0.8245, 0.827], ["O", 0.7567, 0.8155, 0.8996], ["Al", 0.9627, 0.9945, 0.7872], ["O", 0.997, 0.9999, 0.6558], ["O", 0.8142, 0.6517, 0.5932], ["O", 0.6607, 0.8328, 0.5929], ["O", 0.692, 0.3509, 0.965], ["Al", 0.384, 0.3441, 0.7092], ["O", 0.0548, 0.7173, 0.9195], ["O", 0.1456, 0.0741, 0.7799], ["O", 0.8779, 0.0715, 0.7672], ["O", 0.8821, 0.8042, 0.7809], ["O", 0.4697, 0.63, 0.6576], ["Sr", 0.9338, 0.337, 0.9307], ["O", 0.4531, 0.9353, 0.7799], ["Al", 0.3362, 0.0137, 0.6054], ["Sr", 0.1058, 0.6237, 0.8794], ["O", 0.3025, 0.7901, 0.7137], ["Al", 0.5294, 0.972, 0.8983], ["Al", 0.8313, 0.9126, 0.6749], ["O", 0.8868, 0.9811, 0.7093], ["Sr", 0.2862, 0.6407, 0.9476], ["O", 0.8085, 0.3966, 0.895], ["Al", 0.0103, 0.6805, 0.9529], ["Sr", 0.4954, 0.8125, 0.628], ["Sr", 0.7892, 0.726, 0.7365], ["Al", 0.7866, 0.0106, 0.7361], ["O", 0.5659, 0.4761, 0.6973], ["O", 0.0147, 0.5271, 0.9667], ["O", 0.4098, 0.6021, 0.7938], ["Sr", 0.4228, 0.0148, 0.8419], ["O", 0.4958, 0.499, 0.5909], ["Sr", 0.5845, 0.2681, 0.9221], ["O", 0.933, 0.2684, 0.8585], ["Sr", 0.0107, 0.8235, 0.6251], ["Sr", 0.1956, 0.8817, 0.7795], ["Sr", 0.9061, 0.7448, 0.8292], ["Al", 0.6201, 0.9711, 0.9477], ["Sr", 0.9004, 0.0082, 0.9302], ["O", 0.5535, 0.9181, 0.8661], ["O", 0.1995, 0.4954, 0.9087], ["Sr", 0.8105, 0.9976, 0.8666], ["O", 0.0215, 0.0011, 0.5927], ["O", 0.7639, 0.1551, 0.726], ["Sr", 0.829, 0.3504, 0.622], ["O", 0.4799, 0.8324, 0.923], ["O", 0.6946, 0.0849, 0.9174], ["O", 0.4828, 0.5189, 0.9653], ["O", 0.3753, 0.3714, 0.8314], ["O", 0.4156, 0.0453, 0.8959], ["Al", 0.1192, 0.6763, 0.7228], ["Sr", 0.4961, 0.2263, 0.6668], ["Sr", 0.1777, 0.322, 0.8674], ["O", 0.4861, 0.0012, 0.5931], ["O", 0.3922, 0.1829, 0.7161], ["O", 0.6385, 0.8388, 0.7428], ["Al", 0.4271, 0.5564, 0.8276]]}, "structure_after_r2scan": {"lattice_angstrom": [[9.228, 5.328, 0.0], [-9.228, 5.328, 0.0], [0.0, 0.0, 49.089]], "sites_fractional": [["Si", 0.9986, 0.5006, 0.5571], ["Si", 0.1694, 0.8335, 0.5572], ["Si", 0.0035, 0.9997, 0.56], ["Si", 0.1649, 0.3323, 0.5578], ["Si", 0.329, 0.6632, 0.5587], ["Si", 0.3348, 0.1679, 0.5573], ["Si", 0.4968, 0.4992, 0.5582], ["Si", 0.6664, 0.832, 0.5599], ["Si", 0.5004, 0.999, 0.5592], ["Si", 0.6639, 0.3342, 0.5578], ["Si", 0.8307, 0.6649, 0.5582], ["Si", 0.8336, 0.1684, 0.5592], ["C", 0.1663, 0.6665, 0.545], ["C", 0.3352, 0.0008, 0.545], ["C", 0.1667, 0.1665, 0.546], ["C", 0.3319, 0.4994, 0.5455], ["C", 0.4985, 0.8313, 0.5469], ["C", 0.4988, 0.3342, 0.5449], ["C", 0.6652, 0.6663, 0.5458], ["C", 0.8346, 1.0, 0.547], ["C", 0.6654, 0.1666, 0.5464], ["C", 0.832, 0.4996, 0.5452], ["C", 0.9996, 0.8317, 0.5464], ["C", 0.9992, 0.3334, 0.5451], ["Si", 0.1668, 0.6667, 0.5067], ["Si", 0.3341, 0.0002, 0.5068], ["Si", 0.1662, 0.1665, 0.5072], ["Si", 0.3333, 0.5, 0.507], ["Si", 0.4996, 0.8328, 0.5076], ["Si", 0.4997, 0.3335, 0.5068], ["Si", 0.6664, 0.6668, 0.5073], ["Si", 0.8338, 0.9999, 0.5079], ["Si", 0.6662, 0.1665, 0.5074], ["Si", 0.8331, 0.4999, 0.5068], ["Si", 0.9995, 0.833, 0.5073], ["Si", 0.9997, 0.333, 0.5069], ["C", 0.1667, 0.5, 0.4943], ["C", 0.3333, 0.8333, 0.4943], ["C", 0.1667, 1.0, 0.4943], ["C", 0.3333, 0.3333, 0.4943], ["C", 0.5, 0.6667, 0.4943], ["C", 0.5, 0.1667, 0.4943], ["C", 0.6667, 0.5, 0.4943], ["C", 0.8333, 0.8333, 0.4943], ["C", 0.6667, 1.0, 0.4943], ["C", 0.8333, 0.3333, 0.4943], ["C", 0.0, 0.6667, 0.4943], ["C", 0.0, 0.1667, 0.4943], ["Si", 0.1667, 0.5, 0.4557], ["Si", 0.3333, 0.8333, 0.4557], ["Si", 0.1667, 1.0, 0.4557], ["Si", 0.3333, 0.3333, 0.4557], ["Si", 0.5, 0.6667, 0.4557], ["Si", 0.5, 0.1667, 0.4557], ["Si", 0.6667, 0.5, 0.4557], ["Si", 0.8333, 0.8333, 0.4557], ["Si", 0.6667, 1.0, 0.4557], ["Si", 0.8333, 0.3333, 0.4557], ["Si", 0.0, 0.6667, 0.4557], ["Si", 0.0, 0.1667, 0.4557], ["C", 0.1667, 0.6667, 0.4428], ["C", 0.3333, 0.0, 0.4428], ["C", 0.1667, 0.1667, 0.4428], ["C", 0.3333, 0.5, 0.4428], ["C", 0.5, 0.8333, 0.4428], ["C", 0.5, 0.3333, 0.4428], ["C", 0.6667, 0.6667, 0.4428], ["C", 0.8333, 0.0, 0.4428], ["C", 0.6667, 0.1667, 0.4428], ["C", 0.8333, 0.5, 0.4428], ["C", 0.0, 0.8333, 0.4428], ["C", 0.0, 0.3333, 0.4428], ["Si", 0.1667, 0.6667, 0.4044], ["Si", 0.3333, 0.0, 0.4044], ["Si", 0.1667, 0.1667, 0.4044], ["Si", 0.3333, 0.5, 0.4044], ["Si", 0.5, 0.8333, 0.4044], ["Si", 0.5, 0.3333, 0.4044], ["Si", 0.6667, 0.6667, 0.4044], ["Si", 0.8333, 0.0, 0.4044], ["Si", 0.6667, 0.1667, 0.4044], ["Si", 0.8333, 0.5, 0.4044], ["Si", 0.0, 0.8333, 0.4044], ["Si", 0.0, 0.3333, 0.4044], ["C", 1.0, 0.5, 0.3917], ["C", 0.1667, 0.8333, 0.3917], ["C", 0.0, 0.0, 0.3917], ["C", 0.1667, 0.3333, 0.3917], ["C", 0.3333, 0.6667, 0.3917], ["C", 0.3333, 0.1667, 0.3917], ["C", 0.5, 0.5, 0.3917], ["C", 0.6667, 0.8333, 0.3917], ["C", 0.5, 1.0, 0.3917], ["C", 0.6667, 0.3333, 0.3917], ["C", 0.8333, 0.6667, 0.3917], ["C", 0.8333, 0.1667, 0.3917], ["Si", 1.0, 0.5, 0.3531], ["Si", 0.1667, 0.8333, 0.3531], ["Si", 0.0, 0.0, 0.3531], ["Si", 0.1667, 0.3333, 0.3531], ["Si", 0.3333, 0.6667, 0.3531], ["Si", 0.3333, 0.1667, 0.3531], ["Si", 0.5, 0.5, 0.3531], ["Si", 0.6667, 0.8333, 0.3531], ["Si", 0.5, 1.0, 0.3531], ["Si", 0.6667, 0.3333, 0.3531], ["Si", 0.8333, 0.6667, 0.3531], ["Si", 0.8333, 0.1667, 0.3531], ["C", 0.1667, 0.6667, 0.3402], ["C", 0.3333, 0.0, 0.3402], ["C", 0.1667, 0.1667, 0.3402], ["C", 0.3333, 0.5, 0.3402], ["C", 0.5, 0.8333, 0.3402], ["C", 0.5, 0.3333, 0.3402], ["C", 0.6667, 0.6667, 0.3402], ["C", 0.8333, 0.0, 0.3402], ["C", 0.6667, 0.1667, 0.3402], ["C", 0.8333, 0.5, 0.3402], ["C", 0.0, 0.8333, 0.3402], ["C", 0.0, 0.3333, 0.3402], ["H", 0.1667, 0.6667, 0.3184], ["H", 0.3333, 0.0, 0.3184], ["H", 0.1667, 0.1667, 0.3184], ["H", 0.3333, 0.5, 0.3184], ["H", 0.5, 0.8333, 0.3184], ["H", 0.5, 0.3333, 0.3184], ["H", 0.6667, 0.6667, 0.3184], ["H", 0.8333, 0.0, 0.3184], ["H", 0.6667, 0.1667, 0.3184], ["H", 0.8333, 0.5, 0.3184], ["H", 0.0, 0.8333, 0.3184], ["H", 0.0, 0.3333, 0.3184], ["Si", 0.9966, 0.4951, 0.0009], ["Si", 0.1689, 0.8346, 0.0005], ["Si", 0.0089, 0.001, 0.9988], ["Si", 0.1606, 0.3332, 0.0001], ["Si", 0.3351, 0.6669, 0.0098], ["Si", 0.3362, 0.1672, 0.997], ["Si", 0.498, 0.4996, 0.9971], ["Si", 0.6665, 0.8327, 0.9992], ["Si", 0.4987, 0.0022, 0.9995], ["Si", 0.6705, 0.3366, 0.9974], ["Si", 0.8362, 0.6687, 0.0004], ["Si", 0.8318, 0.1612, 0.9981], ["C", 0.166, 0.665, 0.0135], ["C", 0.3335, 0.0007, 0.0122], ["C", 0.171, 0.1704, 0.012], ["C", 0.3333, 0.4988, 0.0132], ["C", 0.502, 0.8362, 0.0132], ["C", 0.5017, 0.3347, 0.0109], ["C", 0.666, 0.666, 0.0113], ["C", 0.8355, 0.997, 0.0117], ["C", 0.6667, 0.1667, 0.0116], ["C", 0.834, 0.501, 0.0129], ["C", 0.0027, 0.8331, 0.0133], ["C", 0.9945, 0.3298, 0.0131], ["Si", 0.1654, 0.6661, 0.0525], ["Si", 0.3334, 0.0014, 0.0508], ["Si", 0.1675, 0.1672, 0.0505], ["Si", 0.3335, 0.4984, 0.0521], ["Si", 0.5016, 0.8351, 0.0523], ["Si", 0.5005, 0.3335, 0.0499], ["Si", 0.6671, 0.6663, 0.0505], ["Si", 0.8343, 0.9994, 0.0504], ["Si", 0.6666, 0.1675, 0.0503], ["Si", 0.8325, 0.4992, 0.0511], ["Si", 0.0005, 0.8339, 0.0512], ["Si", 0.9976, 0.3315, 0.0512], ["C", 0.1667, 0.5, 0.064], ["C", 0.3333, 0.8333, 0.064], ["C", 0.1667, 1.0, 0.064], ["C", 0.3333, 0.3333, 0.064], ["C", 0.5, 0.6667, 0.064], ["C", 0.5, 0.1667, 0.064], ["C", 0.6667, 0.5, 0.064], ["C", 0.8333, 0.8333, 0.064], ["C", 0.6667, 1.0, 0.064], ["C", 0.8333, 0.3333, 0.064], ["C", 0.0, 0.6667, 0.064], ["C", 0.0, 0.1667, 0.064], ["Si", 0.1667, 0.5, 0.1026], ["Si", 0.3333, 0.8333, 0.1026], ["Si", 0.1667, 1.0, 0.1026], ["Si", 0.3333, 0.3333, 0.1026], ["Si", 0.5, 0.6667, 0.1026], ["Si", 0.5, 0.1667, 0.1026], ["Si", 0.6667, 0.5, 0.1026], ["Si", 0.8333, 0.8333, 0.1026], ["Si", 0.6667, 1.0, 0.1026], ["Si", 0.8333, 0.3333, 0.1026], ["Si", 0.0, 0.6667, 0.1026], ["Si", 0.0, 0.1667, 0.1026], ["C", 0.1667, 0.6667, 0.1154], ["C", 0.3333, 0.0, 0.1154], ["C", 0.1667, 0.1667, 0.1154], ["C", 0.3333, 0.5, 0.1154], ["C", 0.5, 0.8333, 0.1154], ["C", 0.5, 0.3333, 0.1154], ["C", 0.6667, 0.6667, 0.1154], ["C", 0.8333, 0.0, 0.1154], ["C", 0.6667, 0.1667, 0.1154], ["C", 0.8333, 0.5, 0.1154], ["C", 0.0, 0.8333, 0.1154], ["C", 0.0, 0.3333, 0.1154], ["Si", 0.1667, 0.6667, 0.1539], ["Si", 0.3333, 0.0, 0.1539], ["Si", 0.1667, 0.1667, 0.1539], ["Si", 0.3333, 0.5, 0.1539], ["Si", 0.5, 0.8333, 0.1539], ["Si", 0.5, 0.3333, 0.1539], ["Si", 0.6667, 0.6667, 0.1539], ["Si", 0.8333, 0.0, 0.1539], ["Si", 0.6667, 0.1667, 0.1539], ["Si", 0.8333, 0.5, 0.1539], ["Si", 0.0, 0.8333, 0.1539], ["Si", 0.0, 0.3333, 0.1539], ["C", 1.0, 0.5, 0.1666], ["C", 0.1667, 0.8333, 0.1666], ["C", 0.0, 0.0, 0.1666], ["C", 0.1667, 0.3333, 0.1666], ["C", 0.3333, 0.6667, 0.1666], ["C", 0.3333, 0.1667, 0.1666], ["C", 0.5, 0.5, 0.1666], ["C", 0.6667, 0.8333, 0.1666], ["C", 0.5, 1.0, 0.1666], ["C", 0.6667, 0.3333, 0.1666], ["C", 0.8333, 0.6667, 0.1666], ["C", 0.8333, 0.1667, 0.1666], ["Si", 1.0, 0.5, 0.2052], ["Si", 0.1667, 0.8333, 0.2052], ["Si", 0.0, 0.0, 0.2052], ["Si", 0.1667, 0.3333, 0.2052], ["Si", 0.3333, 0.6667, 0.2052], ["Si", 0.3333, 0.1667, 0.2052], ["Si", 0.5, 0.5, 0.2052], ["Si", 0.6667, 0.8333, 0.2052], ["Si", 0.5, 1.0, 0.2052], ["Si", 0.6667, 0.3333, 0.2052], ["Si", 0.8333, 0.6667, 0.2052], ["Si", 0.8333, 0.1667, 0.2052], ["C", 0.1667, 0.6667, 0.218], ["C", 0.3333, 0.0, 0.218], ["C", 0.1667, 0.1667, 0.218], ["C", 0.3333, 0.5, 0.218], ["C", 0.5, 0.8333, 0.218], ["C", 0.5, 0.3333, 0.218], ["C", 0.6667, 0.6667, 0.218], ["C", 0.8333, 0.0, 0.218], ["C", 0.6667, 0.1667, 0.218], ["C", 0.8333, 0.5, 0.218], ["C", 0.0, 0.8333, 0.218], ["C", 0.0, 0.3333, 0.218], ["H", 0.1667, 0.6667, 0.2398], ["H", 0.3333, 0.0, 0.2398], ["H", 0.1667, 0.1667, 0.2398], ["H", 0.3333, 0.5, 0.2398], ["H", 0.5, 0.8333, 0.2398], ["H", 0.5, 0.3333, 0.2398], ["H", 0.6667, 0.6667, 0.2398], ["H", 0.8333, 0.0, 0.2398], ["H", 0.6667, 0.1667, 0.2398], ["H", 0.8333, 0.5, 0.2398], ["H", 0.0, 0.8333, 0.2398], ["H", 0.0, 0.3333, 0.2398], ["O", 0.7212, 0.2566, 0.6666], ["Sr", 0.8245, 0.1489, 0.8163], ["O", 0.8339, 0.1772, 0.5921], ["Sr", 0.3438, 0.5995, 0.7525], ["O", 0.9916, 0.435, 0.7084], ["Al", 0.6536, 0.5032, 0.6058], ["O", 0.5805, 0.5737, 0.842], ["O", 0.666, 0.4934, 0.6412], ["O", 0.4919, 0.9874, 0.9662], ["O", 0.0465, 0.2998, 0.7951], ["O", 0.3399, 0.1606, 0.5908], ["O", 0.1638, 0.342, 0.5915], ["Sr", 0.2553, 0.2552, 0.6282], ["O", 0.2873, 0.5311, 0.8503], ["O", 0.1889, 0.8465, 0.5906], ["O", 0.0653, 0.08, 0.9041], ["Sr", 0.2444, 0.2556, 0.787], ["Sr", 0.8427, 0.0081, 0.6204], ["O", 0.6431, 0.1965, 0.8411], ["O", 0.2126, 0.2253, 0.6805], ["O", 0.163, 0.809, 0.9673], ["Sr", 0.8365, 0.1574, 0.6889], ["O", 0.0857, 0.5637, 0.7609], ["O", 0.7048, 0.6644, 0.6867], ["O", 0.278, 0.3608, 0.7325], ["Sr", 0.4437, 0.9565, 0.7403], ["O", 0.8287, 0.147, 0.9655], ["O", 0.9759, 0.6925, 0.7189], ["Al", 0.7947, 0.3041, 0.8634], ["O", 0.9106, 0.4717, 0.8466], ["O", 0.6877, 0.9202, 0.662], ["O", 0.2933, 0.0083, 0.6386], ["O", 0.6614, 0.3538, 0.5913], ["Sr", 0.0913, 0.9574, 0.7008], ["Sr", 0.9756, 0.2921, 0.751], ["Al", 0.1482, 0.4866, 0.6058], ["O", 0.3435, 0.1583, 0.964], ["O", 0.1547, 0.3566, 0.9681], ["O", 0.0071, 0.5041, 0.5907], ["Sr", 0.1798, 0.949, 0.9233], ["O", 0.8532, 0.6736, 0.9668], ["Al", 0.5646, 0.5245, 0.6677], ["Sr", 0.6755, 0.5469, 0.9301], ["O", 0.6429, 0.8323, 0.9659], ["O", 0.455, 0.3819, 0.9044], ["O", 0.3058, 0.641, 0.5925], ["Sr", 0.5892, 0.7759, 0.8028], ["Sr", 0.4812, 0.6253, 0.8869], ["O", 0.8494, 0.9279, 0.824], ["Sr", 0.2548, 0.2817, 0.9352], ["Sr", 0.5189, 0.3142, 0.8634], ["Sr", 0.8113, 0.4879, 0.6867], ["O", 0.0955, 0.4416, 0.6394], ["O", 0.0342, 0.9987, 0.9667], ["Sr", 0.218, 0.4763, 0.683], ["Sr", 0.1315, 0.5322, 0.8142], ["O", 0.1358, 0.7624, 0.8318], ["O", 0.728, 0.7567, 0.9036], ["Al", 0.9231, 0.9274, 0.7913], ["O", 0.9414, 0.9082, 0.6599], ["O", 0.8163, 0.6506, 0.5922], ["O", 0.6636, 0.8287, 0.5931], ["O", 0.6877, 0.3506, 0.9646], ["Al", 0.3363, 0.2757, 0.7086], ["O", 0.0274, 0.6798, 0.9191], ["O", 0.1046, 0.0056, 0.7829], ["O", 0.8395, 0.0066, 0.7712], ["O", 0.8486, 0.7374, 0.7853], ["O", 0.4272, 0.5445, 0.6541], ["Sr", 0.9024, 0.3174, 0.9293], ["O", 0.4037, 0.869, 0.7868], ["Al", 0.3366, 0.0058, 0.6047], ["Sr", 0.1149, 0.6127, 0.8783], ["O", 0.2645, 0.7111, 0.7162], ["Al", 0.5078, 0.9329, 0.8951], ["Al", 0.7813, 0.848, 0.6792], ["O", 0.8425, 0.9303, 0.713], ["Sr", 0.2597, 0.5923, 0.9478], ["O", 0.7363, 0.3387, 0.8951], ["Al", 0.0021, 0.6655, 0.9535], ["Sr", 0.4862, 0.7599, 0.6274], ["Sr", 0.755, 0.6723, 0.7399], ["Al", 0.7402, 0.9488, 0.7409], ["O", 0.5136, 0.3828, 0.6923], ["O", 0.0063, 0.5138, 0.9672], ["O", 0.3873, 0.5334, 0.7967], ["Sr", 0.4008, 0.9561, 0.8369], ["O", 0.4998, 0.4953, 0.5919], ["Sr", 0.5385, 0.194, 0.9303], ["O", 0.8952, 0.212, 0.8643], ["Sr", 0.0127, 0.8096, 0.6231], ["Sr", 0.1351, 0.8033, 0.7841], ["Sr", 0.8523, 0.6634, 0.8348], ["Al", 0.5686, 0.9131, 0.9451], ["Sr", 0.8627, 0.9586, 0.9356], ["O", 0.5415, 0.8721, 0.8645], ["O", 0.1602, 0.4504, 0.9093], ["Sr", 0.8091, 0.9529, 0.8724], ["O", 0.0172, 0.9976, 0.5934], ["O", 0.7074, 0.0881, 0.7311], ["Sr", 0.8216, 0.3371, 0.6226], ["O", 0.4363, 0.7904, 0.921], ["O", 0.6635, 0.0339, 0.9176], ["O", 0.4787, 0.504, 0.9646], ["O", 0.3247, 0.2949, 0.8341], ["O", 0.3939, 0.0065, 0.8923], ["Al", 0.0805, 0.6092, 0.7262], ["Sr", 0.4719, 0.1459, 0.6726], ["Sr", 0.1456, 0.2805, 0.8717], ["O", 0.4874, 0.9957, 0.5932], ["O", 0.3432, 0.1132, 0.7168], ["O", 0.5958, 0.7769, 0.7483], ["Al", 0.398, 0.4836, 0.8306]]}, "definitions": "The barrier for holes is the channel's valence edge less the insulator's, and that for electrons is the insulator's conduction edge less the channel's. By our own rule, the glass's valence edge passes over one filled level for every 20 anions, which in oxides usually puts it 0.2 to 0.7 eV under the highest, and with nitrogen can put it further. Its conduction edge passes over up to as many empty levels that are spread over fewer than ten atoms.", "run_times": ["r²SCAN and HSE06 on the channel's crystal (8 atoms): 8 s on 16 vCPUs (Intel Xeon).", "melt, quench and vibrations of the glass with PET-MAD, 6 runs (114 atoms): 2,126 to 2,203 s each on 4 vCPUs (AMD EPYC).", "r²SCAN relaxation of the glass in the DFT code, 6 runs (114 atoms): 162 to 556 s each on 16 vCPUs (AMD EPYC, Intel Xeon).", "levels of the glass in the DFT code, once with HSE06 and twice with dielectric-dependent PBE0, 6 runs (114 atoms): 250 to 429 s each on 16 vCPUs (AMD EPYC).", "melt and quench of the insulator on the channel with PET-MAD, 10 runs (281 atoms): 863 to 1,657 s each on 16 vCPUs (AMD EPYC, Intel Xeon).", "r²SCAN relaxation of the stack in the DFT code, 10 runs (377 atoms): 230 to 572 s each on 16 vCPUs (AMD EPYC, Intel Xeon)."]}